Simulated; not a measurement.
{"formula": "Ho2SiO4S", "space_group": "Pbcm", "property": "Bader charges", "method": {"name": "r²SCAN, with Bader's analysis of the density", "program": "our DFT code", "known_error": "In our tests on ten compounds of lanthanides with 4f in the core, our DFT code's charge on the lanthanide was 0.03 to 0.08 e higher than VASP's, and no other element's differed by more."}, "notes": ["A Bader charge is not an oxidation state: in a salt it's usually smaller, and in an alloy it also counts how the atoms share the space.", "Our own script averages the atoms' charges, and gives any maximum of the density on a bond between two like atoms of a non-metal or metalloid to those atoms.", "The remaining notes are on the crystal's structure and ground state.", "Ho is calculated as trivalent, with its 4f electrons held in the core, so their moment and levels are left out. Its PAW file is pslibrary's, regenerated with an added f projector that was set by agreement with VASP.", "The gap in r²SCAN is usually too narrow, but the 4f levels that are left out, above all Pr's and Tb's, can really lie inside a wide gap, and make the real one narrower still."], "values": {"mean_charges_e": {"Ho": 2.19, "Si": 3.31, "O": -1.59, "S": -1.32}, "mean_basin_volumes_Å3": {"Ho": 13.3, "Si": 2.7, "O": 13.2, "S": 27.1}}, "structure": {"cell": {"a": 6.016, "b": 6.866, "c": 10.594}, "sites": [["Ho", "4c", 0.1129, 0.25, 0], ["Ho", "4d", 0.3482, 0.528, 0.25], ["Si", "4c", 0.6182, 0.25, 0], ["O", "8e", 0.2182, 0.5669, 0.0294], ["O", "8e", 0.455, 0.2395, 0.6224], ["S", "4d", 0.0384, 0.8295, 0.25]], "relaxed_in": "r²SCAN", "starting_structure": "a measured one from the Crystallography Open Database"}, "ground_state": {"method": "r²SCAN", "program": "our DFT code", "energy_above_hull_meV_per_atom": 0, "magnetic_order_without_4f_moments": "none"}, "run_times": {"this_property": ["Our DFT code, r²SCAN single point with Bader charges (32 atoms, 90 k-points): 15 s on 16 vCPUs (AMD EPYC)."]}}